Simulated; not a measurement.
{"formula": "NiPdPuO6", "space_group": "P-31c", "property": "band gap", "method": {"name": "HSE06, without phonons or spin–orbit coupling", "program": "dft", "known_error": "We have no test on such magnets, and in our tests on four magnetic dioxides of actinides HSE06 missed the measured gap by 0.3 eV on average."}, "notes": ["The least direct gap is taken within one spin.", "HSE06's band edges were sought on its k-mesh, at points where the ground state's bands lie at or near their edges, and where its own levels pointed to a narrower gap. So a place that symmetry doesn't fix is usually taken from those bands, and is only rough.", "HSE06 can hold up moments and open a false gap in a compound that is really a metal, as many with one d electron or a mixed valence are.", "HSE06 with spin–orbit coupling isn't set up here for magnets.", "Spin–orbit coupling, which is left out, splits a partly filled f shell, and may change this gap markedly.", "Coordinates of k are in the reciprocal axes of the conventional cell.", "The remaining notes are on the crystal's structure and ground state.", "A partly filled 5f shell has several states in r²SCAN, and a calculation can end in one that is up to 0.1 eV per atom above the lowest, with another gap and another ranking of the magnetic orders.", "r²SCAN puts the filled 5f levels of plutonium too high and the empty ones too low, so the real gap may be much wider than r²SCAN's, as it was by 1.5 to 2 eV in our tests of three dioxides.", "The ground state's two gaps alone don't show whether spin–orbit coupling has inverted the bands.", "r²SCAN+U can choose the wrong magnetic order, or give one to a crystal that really has none."], "caution": "The crystal's structure or ground state is in some doubt; see the notes after the results.", "values": {"band_gap_eV": 1.99, "gap_type": "indirect", "valence_top_at": "near k = (0.28, 0.28, 0.39)", "conduction_bottom_at": "Γ", "least_direct_gap_eV": 2.12, "least_direct_gap_at": "near k = (0.25, 0.25, 0.33)", "band_gap_with_spin_orbit_eV": null, "sizes_of_the_largest_moments_within_atomic_spheres_μB": {"Pu": 2.27, "Ni": 1.71}}, "structure": {"cell": {"a": 5.176, "c": 8.914}, "sites": [["Ni", "2b", 0, 0, 0], ["Pd", "2c", "1/3", "2/3", 0.25], ["Pu", "2d", "2/3", "1/3", 0.25], ["O", "12i", -0.0085, 0.3324, 0.6271]], "relaxed_in": "r²SCAN+U (U = 2.4 eV on Ni)", "starting_structure": "a calculated one from the Alexandria database"}, "ground_state": {"method": "r²SCAN+U", "program": "dft", "energy_above_hull_meV_per_atom": 97, "band_gap_eV": 0.56, "band_gap_with_spin_orbit_eV": 0.36, "magnetic_order": "ferromagnetic"}, "notes_on_the_results": {"notes": ["Both edges belong to the majority spin.", "The remaining notes are on the crystal's structure and ground state.", "The ground state's moments on plutonium are the spins alone, without the orbital moments that spin–orbit coupling brings. The real moments on plutonium, and their order, may be quite different, or they may vanish.", "A run with spin–orbit coupling can settle in several states, so it was started both afresh and from the saved density of a run without the coupling. The start from the density gives the values with the coupling, since it ended 51 meV per Pu atom below the fresh start, which had no gap, or one under 0.05 eV. A further start, from very small moments on Pu, ended no lower. These starts can't rule out a still lower state. Each run that read the density was on the DFT code, and its time includes a repeat of the run that saved it."]}, "run_times": {"this_property": ["HSE06 single point with band energies, 2 runs (18 atoms, 48 k-points, bands at 4 k-points, spin-polarised): 4.3 to 12 min each on 16 vCPUs (Intel Xeon).", "PBEsol+U single point, 2 runs (18 atoms, 18 k-points, spin-polarised): 24 to 27 s each on 4 vCPUs (Intel Xeon).", "PBEsol+U search for the lowest filling of the orbitals (18 atoms, 18 k-points, spin-polarised, light settings): 10 min on 4 vCPUs (Intel Xeon).", "Together these used 5.0 vCPU-hours."]}}